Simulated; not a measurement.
{"formula": "LiTaO3", "space_group": "P-1", "property": "lattice thermal conductivity", "of": {"temperature_K": 600}, "method": {"name": "the phonons' Boltzmann equation with three-phonon, four-phonon and isotope scattering, and wave-like tunnelling between branches, on forces from r²SCAN", "program": "The DFT code, phono3py 4.13 and FourPhonon 1.3, with our own scripts for the force constants", "known_error": "In our tests near 300 K, some in PBEsol, crystals that were too anharmonic for this method or had imaginary modes came out at 0.3 to 4 times the measured value."}, "notes": ["The crystal is taken as perfectly ordered, and any mixing of its elements on one kind of site, as in a solid solution, would usually lower the conductivity, and greatly if their masses differ widely.", "Wavevectors q are in the reciprocal axes of the conventional cell.", "The values leave out spin–orbit coupling.", "The remaining notes are on the crystal's structure and ground state.", "In a wide-gap oxide of Ti, V, Nb, Ta, Mo or W, the gap in r²SCAN is typically 0 to 15% below the measured edge of absorption, by our tests."], "caution": "Some of these results are doubtful; see the notes after them.", "values": {"conductivity_W_per_m_K": null}, "structure": {"cell": {"a": 5.082, "b": 5.159, "c": 5.316, "alpha": 77.25, "beta": 64.97, "gamma": 79.41}, "sites": [["Li", "2i", 0.2043, 0.4563, 0.1637], ["Ta", "2i", 0.3287, 0.0209, 0.8138], ["O", "2i", 0.0268, 0.7714, 0.9433], ["O", "2i", 0.3308, 0.1974, 0.4553], ["O", "2i", 0.4552, 0.7588, 0.1064]], "relaxed_in": "r²SCAN", "starting_structure": "a calculated one from the Alexandria database"}, "ground_state": {"method": "r²SCAN", "program": "dft", "energy_above_hull_meV_per_atom": 63, "magnetic_order": "none"}, "notes_on_the_results": {"notes": ["The conductivity isn't settled, since at 600 K the calculated widths of its phonons are on average 9.6% of their frequencies, and we trust this perturbation theory only up to 8%. The fitted force constants give no imaginary phonon.", "The solution itself came to 2.81 W/(m K), as a mean over directions. That and the figures below may be far off, and count as no values. In our tests, crystals that were too anharmonic mostly came out at 0.4 to 0.9 times their measured conductivities, but CuI at 4 times. The force constants were fitted to the forces in 142 randomly displaced supercells, with Born charges found by perturbation theory with r²SCAN.", "By direction, the solution came to 2.96 W/(m K) along a, 1.85 along b and 3.56 along c, and its principal values are 1.78, 2.96 and 3.69. The lowest lies 8° from the normal to a and c.", "The heat capacity is 3.10 MJ/(m³ K). In displacements as large as classical thermal motion's, the cubic forces are 20% of the harmonic ones. The strongest bonds set that figure, which says little of a loosely held atom. Over all the modes, most of which carry little heat, the phonons' widths are on average 9.6% of their frequencies. Four-phonon collisions make 13% of the scattering of those that carry the heat.", "Half of the heat is carried by phonons below 58 cm⁻¹, and nine tenths below 203, in a spectrum that reaches 804. Half is carried by free paths of over 10 nm, in modes that hold 1.0% of the heat capacity. Half is carried by phonons that are faster than 3.0 km/s, and half by those that live longer than 3.5 ps. These medians follow whichever modes still carry the heat, so more scattering can raise them. Those figures are of the mean over directions. In the worst one, half of the heat is carried by modes that hold 0.44% of the heat capacity, and the carriers' velocities have a median component that way of 2.0 km/s, and their lifetimes a median of 3.4 ps. In the best, those are 0.43%, 2.6 km/s and 3.9 ps.", "By frequency, in steps of 50 cm⁻¹ from zero, the shares of the heat are 43, 31, 13, 3, 2, 1, 1, 0, 1 and 1%, with 5% above 500. By branch, counted from the lowest at each wavevector, the first 6 carry 20, 32, 22, 14, 1 and 1%, and the other 24 together 10%.", "These are the 8 modes with the largest shares of the heat on this mesh of 891 wavevectors, each with its number of equivalent wavevectors, its frequency, speed and lifetime, and their joint share: branch 2 at q = (1/11, 0, 1/9), ×2, 26 cm⁻¹, 3.2 km/s, 63 ps, 3.8%; branch 3 at q = (0, 0, 1/9), ×2, 47 cm⁻¹, 6.0 km/s, 12 ps, 2.7%; branch 2 at q = (1/11, 0, 0), ×2, 18 cm⁻¹, 3.4 km/s, 41 ps, 2.6%; branch 3 at q = (1/11, 0, 0), ×2, 35 cm⁻¹, 5.4 km/s, 13 ps, 2.0%; branch 3 at q = (0, 1/9, 1/9), ×2, 45 cm⁻¹, 5.8 km/s, 8.6 ps, 1.7%; branch 1 at q = (0, 1/9, 0), ×2, 11 cm⁻¹, 2.0 km/s, 62 ps, 1.6%; branch 3 at q = (1/11, −1/9, 0), ×2, 39 cm⁻¹, 5.1 km/s, 11 ps, 1.4%; branch 2 at q = (1/11, 1/9, 0), ×2, 32 cm⁻¹, 3.3 km/s, 21 ps, 1.3%. The modes nearest Γ also stand for the longer waves that the mesh misses, so their shares, and those of the lowest frequencies, depend on the mesh.", "It would be 13% higher without four-phonon scattering, the same with one isotope of each element, and 1% lower by relaxation times, which treat every collision as resisting the flow. Tunnelling between modes gives 20% of it, or 0.56 W/(m K), which is left out of the shares of the heat above. Our own correction for the longest sound waves, which phono3py's mesh samples poorly, gives 10% of the conductivity. In grains of 100 nm, whose walls scatter every phonon, it is 2.37 W/(m K), or 84% as much. That includes 0.56 W/(m K) of tunnelling, which was calculated again with the walls' scattering added to the modes' widths. Of the heat in those grains, tunnelling aside, half is carried below 67 cm⁻¹ and nine tenths below 248, and the lowest three branches carry 68%. With tunnelling, the conductivity within such a grain is 2.54 W/(m K) along a, 1.64 along b and 2.89 along c. Tunnelling isn't calculated again for the mean values without four-phonon scattering and with one isotope of each element, but is held at 0.56 W/(m K).", "By the fitted force constants, the lowest optical mode at Γ is 90 cm⁻¹, moving the atoms mostly along b, with 96% of its kinetic energy on Ta; and the lowest mode of the waves that double the cell, at q = (0, 1/2, 0), is 35 cm⁻¹, with 81% of its kinetic energy on Ta and 19% on O. Under 40 cm⁻¹ the fit can be off by tens of cm⁻¹, and can hide a weak instability. A mode can be low because its atoms are heavy, so these shares needn't show which atom is held most loosely.", "At 600 K its phonons are strongly damped. Heat then also shifts their frequencies, which is left out, and can change the value by a third or more.", "A separate calculation of its harmonic spectrum, by frozen waves, found no imaginary mode at its own wavevectors.", "The remaining notes are on the crystal's structure and ground state.", "The crystal lies 63 meV per atom above another structure of this formula, a measured one (COD 2101846) in space group R3c."]}, "run_times": {"this_property": ["Drawing of randomly displaced supercells: 2 s on 4 vCPUs (AMD EPYC).", "r²SCAN single point, 20 runs (50 atoms): from 8 s (9 k-points) to 12 s (12 k-points) on 16 vCPUs (AMD EPYC), summing to 3.4 min.", "r²SCAN single point, 126 runs: from 9 s (30 atoms, 9 k-points) to 30 s (50 atoms, 2×2×2 k-mesh) on 4 vCPUs (AMD EPYC), summing to 36 min.", "r²SCAN DFPT permittivity and Born charges with their ground state (10 atoms, 80 k-points, further k-points of its own for the field's response): 10 s on 16 vCPUs (AMD EPYC).", "phono3py and FourPhonon, phonon Boltzmann transport with three-phonon scattering and randomly sampled four-phonon processes, after a fit of force constants to given forces (10 atoms, 891 three-phonon q-points): 8.1 min on 16 vCPUs (AMD EPYC).", "Together these used 5.5 vCPU-hours."]}}